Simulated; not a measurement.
{"formula": "Ga2SnGeS6", "space_group": "Fdd2", "property": "infrared spectrum", "method": {"name": "r²SCAN+rVV10, from the harmonic vibrations at Γ and the Born charges, with the response to a field in r²SCAN", "program": "dft", "known_error": "In our tests of r²SCAN on 200 measured infrared and Raman lines of 41 crystals, half of the frequencies were within 1.6% and nine in ten within 7%, soft ones worst, but no intensity was compared with a measurement."}, "notes": ["By symmetry, the optical modes are 29A2, seen in Raman spectra alone; and 28A1 + 30B1 + 30B2, seen in both Raman and infrared spectra.", "Only a few kinds of bond are examined in naming a mode's motion, so it may also stretch others.", "The lines are at their harmonic, transverse frequencies. Stability away from Γ wasn't calculated. Intensities are areas, averaged over directions and for a mole of the formula as it's written. A relative one has the largest as 100, and is null where symmetry forbids the line. Brackets give the direction of the field that is absorbed. Only the main shares of the kinetic energy are given.", "The values leave out spin–orbit coupling.", "The remaining notes are on the crystal's structure and ground state.", "The gap in r²SCAN+rVV10 is typically 20 to 30% too narrow, by our tests."], "caution": "Some of these results are doubtful; see the notes after them.", "values": {"infrared_active_lines": 88, "strongest_line_cm-1": 369, "its_intensity_km_per_mol": 484, "total_intensity_km_per_mol": 3572, "highest_polar_longitudinal_frequency_cm-1": 423, "lines": [{"frequency_cm-1": 18, "symmetry": "B2 (∥ b)", "relative_intensity": 11, "raman_active": true, "kinetic_energy": "Sn 68%, S 15%"}, {"frequency_cm-1": 19, "symmetry": "B1 (∥ a)", "relative_intensity": 0, "raman_active": true, "kinetic_energy": "S 37%, Ga 37%, Sn 26%"}, {"frequency_cm-1": 20, "symmetry": "A2", "relative_intensity": null, "raman_active": true, "kinetic_energy": "Sn 49%, S 27%, Ge 16%"}, {"frequency_cm-1": 31, "symmetry": "A1 (∥ c)", "relative_intensity": 1, "raman_active": true, "kinetic_energy": "Sn 43%, Ga 30%, S 27%"}, {"frequency_cm-1": 31, "symmetry": "B2 (∥ b)", "relative_intensity": 9, "raman_active": true, "kinetic_energy": "Sn 36%, S 28%, Ge 20%"}, {"frequency_cm-1": 39, "symmetry": "B1 (∥ a)", "relative_intensity": 2, "raman_active": true, "kinetic_energy": "Sn 66%"}, {"frequency_cm-1": 45, "symmetry": "A2", "relative_intensity": null, "raman_active": true, "kinetic_energy": "Sn 51%, S 23%, Ga 16%"}, {"frequency_cm-1": 47, "symmetry": "B1 (∥ a)", "relative_intensity": 10, "raman_active": true, "kinetic_energy": "S 40%, Sn 28%, Ge 19%"}, {"frequency_cm-1": 49, "symmetry": "A1 (∥ c)", "relative_intensity": 10, "raman_active": true, "kinetic_energy": "Sn 59%, Ga 23%, S 18%"}, {"frequency_cm-1": 51, "symmetry": "B2 (∥ b)", "relative_intensity": 10, "raman_active": true, "kinetic_energy": "Sn 75%"}, {"frequency_cm-1": 52, "symmetry": "A2", "relative_intensity": null, "raman_active": true, "kinetic_energy": "Sn 63%, S 16%"}, {"frequency_cm-1": 55, "symmetry": "B2 (∥ b)", "relative_intensity": 0, "raman_active": true, "kinetic_energy": "S 39%, Sn 33%"}, {"frequency_cm-1": 56, "symmetry": "A1 (∥ c)", "relative_intensity": 0, "raman_active": true, "kinetic_energy": "Sn 30%, S 30%, Ge 27%"}, {"frequency_cm-1": 64, "symmetry": "A2", "relative_intensity": null, "raman_active": true, "kinetic_energy": "Sn 64%, S 21%"}, {"frequency_cm-1": 69, "symmetry": "B1 (∥ a)", "relative_intensity": 0, "raman_active": true, "kinetic_energy": "Sn 41%, S 27%, Ge 19%"}, {"frequency_cm-1": 70, "symmetry": "A1 (∥ c)", "relative_intensity": 0, "raman_active": true, "kinetic_energy": "Sn 53%, S 24%, Ga 17%"}, {"frequency_cm-1": 75, "symmetry": "B2 (∥ b)", "relative_intensity": 3, "raman_active": true, "kinetic_energy": "Ga 45%, S 41%"}, {"frequency_cm-1": 76, "symmetry": "A2", "relative_intensity": null, "raman_active": true, "kinetic_energy": "Ga 63%, S 28%"}, {"frequency_cm-1": 76, "symmetry": "B1 (∥ a)", "relative_intensity": 2, "raman_active": true, "kinetic_energy": "Ga 33%, S 27%, Sn 25%"}, {"frequency_cm-1": 81, "symmetry": "B1 (∥ a)", "relative_intensity": 15, "raman_active": true, "kinetic_energy": "Sn 43%, S 29%, Ga 22%"}, {"frequency_cm-1": 81, "symmetry": "A1 (∥ c)", "relative_intensity": 0, "raman_active": true, "kinetic_energy": "Sn 38%, S 29%, Ga 25%"}, {"frequency_cm-1": 88, "symmetry": "B2 (∥ b)", "relative_intensity": 3, "raman_active": true, "kinetic_energy": "S 44%, Ga 26%, Sn 16%"}, {"frequency_cm-1": 89, "symmetry": "A2", "relative_intensity": null, "raman_active": true, "kinetic_energy": "S 44%, Ga 39%"}, {"frequency_cm-1": 91, "symmetry": "A2", "relative_intensity": null, "raman_active": true, "kinetic_energy": "Ge 48%, S 40%"}, {"frequency_cm-1": 93, "symmetry": "A1 (∥ c)", "relative_intensity": 2, "raman_active": true, "kinetic_energy": "Ge 45%, S 39%"}, {"frequency_cm-1": 95, "symmetry": "B1 (∥ a)", "relative_intensity": 0, "raman_active": true, "kinetic_energy": "Ga 49%, S 35%"}, {"frequency_cm-1": 101, "symmetry": "A1 (∥ c)", "relative_intensity": 0, "raman_active": true, "kinetic_energy": "Ga 61%, S 32%"}, {"frequency_cm-1": 103, "symmetry": "B2 (∥ b)", "relative_intensity": 0, "raman_active": true, "kinetic_energy": "Ga 48%, S 41%"}, {"frequency_cm-1": 103, "symmetry": "B1 (∥ a)", "relative_intensity": 2, "raman_active": true, "kinetic_energy": "S 54%, Ga 36%"}, {"frequency_cm-1": 103, "symmetry": "A2", "relative_intensity": null, "raman_active": true, "kinetic_energy": "S 47%, Ga 42%"}, {"frequency_cm-1": 105, "symmetry": "A1 (∥ c)", "relative_intensity": 6, "raman_active": true, "kinetic_energy": "S 64%, Ga 32%"}, {"frequency_cm-1": 109, "symmetry": "A2", "relative_intensity": null, "raman_active": true, "kinetic_energy": "S 47%, Ga 32%"}, {"frequency_cm-1": 110, "symmetry": "B1 (∥ a)", "relative_intensity": 0, "raman_active": true, "kinetic_energy": "S 41%, Ga 38%"}, {"frequency_cm-1": 114, "symmetry": "B2 (∥ b)", "relative_intensity": 1, "raman_active": true, "kinetic_energy": "S 61%, Ga 19%"}, {"frequency_cm-1": 116, "symmetry": "A1 (∥ c)", "relative_intensity": 0, "raman_active": true, "kinetic_energy": "S 39%, Ga 38%, Sn 19%"}, {"frequency_cm-1": 117, "symmetry": "B2 (∥ b)", "relative_intensity": 0, "raman_active": true, "kinetic_energy": "S 43%, Ga 30%, Ge 27%"}, {"frequency_cm-1": 120, "symmetry": "A2", "relative_intensity": null, "raman_active": true, "kinetic_energy": "S 50%, Ga 30%, Sn 19%"}, {"frequency_cm-1": 121, "symmetry": "B1 (∥ a)", "relative_intensity": 10, "raman_active": true, "kinetic_energy": "S 72%, Ga 18%"}, {"frequency_cm-1": 126, "symmetry": "A1 (∥ c)", "relative_intensity": 13, "raman_active": true, "kinetic_energy": "S 65%, Ga 26%"}, {"frequency_cm-1": 127, "symmetry": "B2 (∥ b)", "relative_intensity": 1, "raman_active": true, "kinetic_energy": "S 55%, Ga 29%"}, {"frequency_cm-1": 136, "symmetry": "B1 (∥ a)", "relative_intensity": 8, "raman_active": true, "kinetic_energy": "S 57%, Ga 23%"}, {"frequency_cm-1": 139, "symmetry": "A1 (∥ c)", "relative_intensity": 4, "raman_active": true, "kinetic_energy": "S 57%, Ga 37%"}, {"frequency_cm-1": 139, "symmetry": "A2", "relative_intensity": null, "raman_active": true, "kinetic_energy": "S 55%, Ga 37%"}, {"frequency_cm-1": 140, "symmetry": "B1 (∥ a)", "relative_intensity": 7, "raman_active": true, "kinetic_energy": "S 54%, Ge 20%, Ga 19%"}, {"frequency_cm-1": 140, "symmetry": "B2 (∥ b)", "relative_intensity": 12, "raman_active": true, "kinetic_energy": "S 52%, Ge 23%, Ga 20%"}, {"frequency_cm-1": 148, "symmetry": "A2", "relative_intensity": null, "raman_active": true, "kinetic_energy": "S 93%"}, {"frequency_cm-1": 149, "symmetry": "B2 (∥ b)", "relative_intensity": 10, "raman_active": true, "kinetic_energy": "S 61%, Ga 18%, Ge 18%"}, {"frequency_cm-1": 152, "symmetry": "A1 (∥ c)", "relative_intensity": 0, "raman_active": true, "kinetic_energy": "S 66%, Ga 24%"}, {"frequency_cm-1": 153, "symmetry": "A2", "relative_intensity": null, "raman_active": true, "kinetic_energy": "S 61%, Ga 35%"}, {"frequency_cm-1": 154, "symmetry": "B1 (∥ a)", "relative_intensity": 0, "raman_active": true, "kinetic_energy": "S 44%, Ge 24%, Ga 22%"}, {"frequency_cm-1": 158, "symmetry": "B1 (∥ a)", "relative_intensity": 0, "raman_active": true, "kinetic_energy": "S 65%, Ge 25%"}, {"frequency_cm-1": 159, "symmetry": "B2 (∥ b)", "relative_intensity": 3, "raman_active": true, "kinetic_energy": "S 69%, Ge 21%"}, {"frequency_cm-1": 159, "symmetry": "A1 (∥ c)", "relative_intensity": 1, "raman_active": true, "kinetic_energy": "S 80%, Ga 19%"}, {"frequency_cm-1": 162, "symmetry": "A1 (∥ c)", "relative_intensity": 0, "raman_active": true, "kinetic_energy": "S 72%, Ga 24%"}, {"frequency_cm-1": 168, "symmetry": "B2 (∥ b)", "relative_intensity": 3, "raman_active": true, "kinetic_energy": "S 65%, Ge 22%"}, {"frequency_cm-1": 168, "symmetry": "A2", "relative_intensity": null, "raman_active": true, "kinetic_energy": "S 81%"}, {"frequency_cm-1": 172, "symmetry": "B1 (∥ a)", "relative_intensity": 30, "raman_active": true, "kinetic_energy": "S 74%, Ge 16%"}, {"frequency_cm-1": 173, "symmetry": "B2 (∥ b)", "relative_intensity": 34, "raman_active": true, "kinetic_energy": "S 67%, Ga 24%"}, {"frequency_cm-1": 178, "symmetry": "B1 (∥ a)", "relative_intensity": 14, "raman_active": true, "kinetic_energy": "S 83%"}, {"frequency_cm-1": 180, "symmetry": "A1 (∥ c)", "relative_intensity": 0, "raman_active": true, "kinetic_energy": "S 90%"}, {"frequency_cm-1": 182, "symmetry": "A2", "relative_intensity": null, "raman_active": true, "kinetic_energy": "S 66%, Ga 32%"}, {"frequency_cm-1": 195, "symmetry": "B2 (∥ b)", "relative_intensity": 37, "raman_active": true, "kinetic_energy": "S 61%, Ga 29%"}, {"frequency_cm-1": 206, "symmetry": "B2 (∥ b)", "relative_intensity": 0, "raman_active": true, "kinetic_energy": "S 64%, Ge 27%"}, {"frequency_cm-1": 208, "symmetry": "B1 (∥ a)", "relative_intensity": 0, "raman_active": true, "kinetic_energy": "S 58%, Ge 33%"}, {"frequency_cm-1": 211, "symmetry": "A2", "relative_intensity": null, "raman_active": true, "kinetic_energy": "S 73%, Ga 22%"}, {"frequency_cm-1": 215, "symmetry": "A1 (∥ c)", "relative_intensity": 5, "raman_active": true, "kinetic_energy": "S 93%"}, {"frequency_cm-1": 220, "symmetry": "A2", "relative_intensity": null, "raman_active": true, "kinetic_energy": "S 79%, Ga 17%"}, {"frequency_cm-1": 220, "symmetry": "B1 (∥ a)", "relative_intensity": 1, "raman_active": true, "kinetic_energy": "S 73%, Ge 16%"}, {"frequency_cm-1": 221, "symmetry": "B2 (∥ b)", "relative_intensity": 2, "raman_active": true, "kinetic_energy": "S 53%, Ga 29%"}, {"frequency_cm-1": 300, "symmetry": "B2 (∥ b)", "relative_intensity": 15, "raman_active": true, "kinetic_energy": "S 73%, Ga 22%", "motion": "stretches Ga–S"}, {"frequency_cm-1": 303, "symmetry": "B1 (∥ a)", "relative_intensity": 51, "raman_active": true, "kinetic_energy": "S 72%, Ga 22%", "motion": "stretches Ga–S"}, {"frequency_cm-1": 310, "symmetry": "B2 (∥ b)", "relative_intensity": 1, "raman_active": true, "kinetic_energy": "S 73%, Ge 25%", "motion": "stretches Ge–S"}, {"frequency_cm-1": 311, "symmetry": "B1 (∥ a)", "relative_intensity": 35, "raman_active": true, "kinetic_energy": "S 74%, Ge 23%", "motion": "stretches Ge–S"}, {"frequency_cm-1": 312, "symmetry": "A1 (∥ c)", "relative_intensity": 7, "raman_active": true, "kinetic_energy": "S 87%", "motion": "stretches Ga–S"}, {"frequency_cm-1": 312, "symmetry": "A2", "relative_intensity": null, "raman_active": true, "kinetic_energy": "S 84%, Ga 15%", "motion": "stretches Ga–S"}, {"frequency_cm-1": 319, "symmetry": "A1 (∥ c)", "relative_intensity": 3, "raman_active": true, "kinetic_energy": "S 91%", "motion": "stretches Ga–S"}, {"frequency_cm-1": 319, "symmetry": "A2", "relative_intensity": null, "raman_active": true, "kinetic_energy": "S 86%", "motion": "stretches Ga–S"}, {"frequency_cm-1": 320, "symmetry": "B2 (∥ b)", "relative_intensity": 0, "raman_active": true, "kinetic_energy": "S 72%, Ga 27%", "motion": "stretches Ga–S"}, {"frequency_cm-1": 321, "symmetry": "B1 (∥ a)", "relative_intensity": 1, "raman_active": true, "kinetic_energy": "S 97%", "motion": "stretches Ga–S"}, {"frequency_cm-1": 322, "symmetry": "A2", "relative_intensity": null, "raman_active": true, "kinetic_energy": "S 80%, Ga 20%", "motion": "stretches Ga–S"}, {"frequency_cm-1": 325, "symmetry": "A1 (∥ c)", "relative_intensity": 7, "raman_active": true, "kinetic_energy": "S 92%"}, {"frequency_cm-1": 326, "symmetry": "B2 (∥ b)", "relative_intensity": 4, "raman_active": true, "kinetic_energy": "S 88%", "motion": "stretches Ga–S"}, {"frequency_cm-1": 328, "symmetry": "B1 (∥ a)", "relative_intensity": 1, "raman_active": true, "kinetic_energy": "S 68%, Ge 24%", "motion": "stretches Ge–S and Ga–S"}, {"frequency_cm-1": 330, "symmetry": "B2 (∥ b)", "relative_intensity": 2, "raman_active": true, "kinetic_energy": "S 69%, Ge 29%", "motion": "stretches Ge–S"}, {"frequency_cm-1": 330, "symmetry": "A1 (∥ c)", "relative_intensity": 43, "raman_active": true, "kinetic_energy": "S 76%, Ga 24%", "motion": "stretches Ga–S"}, {"frequency_cm-1": 330, "symmetry": "B1 (∥ a)", "relative_intensity": 27, "raman_active": true, "kinetic_energy": "S 76%, Ga 23%", "motion": "stretches Ga–S"}, {"frequency_cm-1": 333, "symmetry": "B1 (∥ a)", "relative_intensity": 0, "raman_active": true, "kinetic_energy": "S 80%"}, {"frequency_cm-1": 335, "symmetry": "A2", "relative_intensity": null, "raman_active": true, "kinetic_energy": "S 85%", "motion": "stretches Ga–S"}, {"frequency_cm-1": 337, "symmetry": "A2", "relative_intensity": null, "raman_active": true, "kinetic_energy": "S 85%"}, {"frequency_cm-1": 339, "symmetry": "A1 (∥ c)", "relative_intensity": 13, "raman_active": true, "kinetic_energy": "S 78%, Ga 20%", "motion": "stretches Ga–S"}, {"frequency_cm-1": 339, "symmetry": "B2 (∥ b)", "relative_intensity": 1, "raman_active": true, "kinetic_energy": "S 78%, Ga 18%", "motion": "stretches Ga–S"}, {"frequency_cm-1": 340, "symmetry": "A1 (∥ c)", "relative_intensity": 0, "raman_active": true, "kinetic_energy": "S 88%", "motion": "stretches Ge–S and Ga–S"}, {"frequency_cm-1": 344, "symmetry": "A2", "relative_intensity": null, "raman_active": true, "kinetic_energy": "S 88%"}, {"frequency_cm-1": 352, "symmetry": "B1 (∥ a)", "relative_intensity": 22, "raman_active": true, "kinetic_energy": "S 58%, Ga 37%", "motion": "stretches Ga–S"}, {"frequency_cm-1": 355, "symmetry": "A1 (∥ c)", "relative_intensity": 5, "raman_active": true, "kinetic_energy": "S 64%, Ga 26%", "motion": "stretches Ga–S"}, {"frequency_cm-1": 355, "symmetry": "B2 (∥ b)", "relative_intensity": 1, "raman_active": true, "kinetic_energy": "S 71%, Ga 27%", "motion": "stretches Ga–S"}, {"frequency_cm-1": 361, "symmetry": "B1 (∥ a)", "relative_intensity": 13, "raman_active": true, "kinetic_energy": "S 66%, Ga 30%", "motion": "stretches Ga–S"}, {"frequency_cm-1": 363, "symmetry": "A2", "relative_intensity": null, "raman_active": true, "kinetic_energy": "S 65%, Ge 20%", "motion": "stretches Ge–S"}, {"frequency_cm-1": 364, "symmetry": "A1 (∥ c)", "relative_intensity": 6, "raman_active": true, "kinetic_energy": "S 66%, Ga 18%, Ge 15%", "motion": "stretches Ge–S and Ga–S"}, {"frequency_cm-1": 369, "symmetry": "B2 (∥ b)", "relative_intensity": 100, "raman_active": true, "kinetic_energy": "S 74%", "motion": "stretches Ga–S and Ge–S"}, {"frequency_cm-1": 376, "symmetry": "A2", "relative_intensity": null, "raman_active": true, "kinetic_energy": "S 83%", "motion": "stretches Ga–S and Ge–S"}, {"frequency_cm-1": 378, "symmetry": "A1 (∥ c)", "relative_intensity": 0, "raman_active": true, "kinetic_energy": "S 81%", "motion": "stretches Ga–S"}, {"frequency_cm-1": 379, "symmetry": "B1 (∥ a)", "relative_intensity": 3, "raman_active": true, "kinetic_energy": "S 70%, Ge 18%", "motion": "stretches Ge–S and Ga–S"}, {"frequency_cm-1": 381, "symmetry": "B2 (∥ b)", "relative_intensity": 6, "raman_active": true, "kinetic_energy": "S 72%, Ge 16%", "motion": "stretches Ga–S and Ge–S"}, {"frequency_cm-1": 383, "symmetry": "B1 (∥ a)", "relative_intensity": 0, "raman_active": true, "kinetic_energy": "S 74%, Ga 15%", "motion": "stretches Ga–S"}, {"frequency_cm-1": 384, "symmetry": "A1 (∥ c)", "relative_intensity": 32, "raman_active": true, "kinetic_energy": "S 74%, Ga 23%", "motion": "stretches Ga–S"}, {"frequency_cm-1": 384, "symmetry": "A2", "relative_intensity": null, "raman_active": true, "kinetic_energy": "S 77%, Ga 22%", "motion": "stretches Ga–S"}, {"frequency_cm-1": 388, "symmetry": "B2 (∥ b)", "relative_intensity": 11, "raman_active": true, "kinetic_energy": "S 79%, Ga 16%", "motion": "stretches Ga–S"}, {"frequency_cm-1": 393, "symmetry": "A2", "relative_intensity": null, "raman_active": true, "kinetic_energy": "S 78%, Ga 21%", "motion": "stretches Ga–S"}, {"frequency_cm-1": 397, "symmetry": "A1 (∥ c)", "relative_intensity": 5, "raman_active": true, "kinetic_energy": "S 72%, Ga 24%", "motion": "stretches Ga–S"}, {"frequency_cm-1": 397, "symmetry": "B2 (∥ b)", "relative_intensity": 17, "raman_active": true, "kinetic_energy": "S 70%, Ga 21%", "motion": "stretches Ga–S"}, {"frequency_cm-1": 398, "symmetry": "B1 (∥ a)", "relative_intensity": 4, "raman_active": true, "kinetic_energy": "S 73%, Ga 25%", "motion": "stretches Ga–S"}, {"frequency_cm-1": 409, "symmetry": "A2", "relative_intensity": null, "raman_active": true, "kinetic_energy": "S 65%, Ge 20%", "motion": "stretches Ge–S and Ga–S"}, {"frequency_cm-1": 413, "symmetry": "A1 (∥ c)", "relative_intensity": 4, "raman_active": true, "kinetic_energy": "S 68%, Ge 29%", "motion": "stretches Ge–S"}, {"frequency_cm-1": 415, "symmetry": "A2", "relative_intensity": null, "raman_active": true, "kinetic_energy": "S 72%", "motion": "stretches Ga–S and Ge–S"}, {"frequency_cm-1": 420, "symmetry": "B2 (∥ b)", "relative_intensity": 3, "raman_active": true, "kinetic_energy": "S 72%, Ge 18%", "motion": "stretches Ge–S and Ga–S"}, {"frequency_cm-1": 422, "symmetry": "B1 (∥ a)", "relative_intensity": 1, "raman_active": true, "kinetic_energy": "S 69%, Ge 29%", "motion": "stretches Ge–S"}]}, "structure": {"cell": {"a": 7.167, "b": 45.27, "c": 11.646}, "sites": [["Ga", "16b", 0.0075, 0.1844, 0], ["Ga", "16b", 0.0268, 0.1336, 0.2306], ["Sn", "16b", 0.04, 0.3256, 0.0976], ["Ge", "8a", 0, 0, 0.3129], ["Ge", "8a", 0, 0, 0.8022], ["S", "16b", -0.0021, 0.0397, 0.2031], ["S", "16b", 0.0135, 0.3695, 0.924], ["S", "16b", -0.0049, 0.1441, 0.8933], ["S", "16b", 0.0074, 0.2544, 0.1773], ["S", "16b", 0.0172, 0.0392, 0.6861], ["S", "16b", 0.0923, 0.1809, 0.1857]], "relaxed_in": "r²SCAN+rVV10", "starting_structure": "a calculated one from the Materials Project"}, "ground_state": {"method": "r²SCAN+rVV10", "program": "dft", "energy_above_hull_meV_per_atom": 48, "magnetic_order": "none"}, "notes_on_the_results": {"notes": ["The Born charges, as means over directions and each element's atoms, are 2.53 for Ga, 3.57 for Sn, 2.74 for Ge and −1.89 for S. A line's dipole needn't follow from the mean Born charges, since their principal values run from 1.53 to 3.11 for Ga, from 2.36 to 4.44 for Sn, from 1.03 to 4.16 for Ge and from −3.51 to −0.49 for S.", "The polar mode at 18 cm⁻¹ is so soft that a small error in the forces would move it far.", "The lowest vibration at Γ, at 18 cm⁻¹, is too near zero to tell whether the crystal would distort.", "In this method a strain lowers the structure's energy, so it is mechanically unstable, and these values are for it undistorted."]}, "run_times": {"this_property": ["r²SCAN+rVV10 finite-difference Γ-point phonons with their ground state (40 atoms, 21 k-points): 13 min on 16 vCPUs (Intel Xeon 6975P-C).", "r²SCAN DFPT permittivity and Born charges with their ground state (40 atoms, 21 k-points, further k-points of its own for the field's response): 5.2 min on 16 vCPUs (Intel Xeon).", "Together these used 4.9 vCPU-hours."]}}